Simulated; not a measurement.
{"formula": "Zn2FeIrO6", "space_group": "P2_1/c", "property": "magnetic moments under pressure", "method": {"name": "r²SCAN+U (U = 2.5 eV on Fe), from cells of slightly less and more volume with the shape and atoms relaxed, at 0 K", "program": "dft", "known_error": "In our tests of r²SCAN on three strongly magnetic metals, the net moment's fall with pressure was within 12% of the measured one in two of them, but three times too small in YFe₂, and in 29 crystals whose d ln m/d ln V was 1 or more, another meta-GGA found no magnetic order in half, and typically differed by a factor of two in the rest."}, "notes": ["The remaining notes are on the crystal's structure and ground state.", "The ground state's two gaps alone don't show whether spin–orbit coupling has inverted the bands.", "The magnetic orders were compared without spin–orbit coupling, which is strong on Ir, and can change which is lowest.", "r²SCAN+U can choose the wrong magnetic order, or give one to a crystal that really has none."], "caution": "Some of these results are doubtful; see the notes after them.", "structure": {"cell": {"a": 5.152, "b": 5.153, "c": 9.162, "beta": 123.7}, "sites": [["Zn", "4e", 0.2536, 0.0331, 0.7454], ["Fe", "2a", 0, 0, 0], ["Ir", "2d", 0.5, 0, 0.5], ["O", "4e", 0.1091, 0.1768, 0.4347], ["O", "4e", 0.2678, 0.6819, 0.4327], ["O", "4e", 0.3737, 0.0866, 0.2551]], "relaxed_in": "r²SCAN+U (U = 2.5 eV on Fe)", "starting_structure": "a calculated one from the Alexandria database"}, "values": {"log_moment_slope_with_log_volume": 0.33, "hydrostatic_bulk_modulus_GPa": 202}, "ground_state": {"method": "r²SCAN+U", "program": "dft", "energy_above_hull_meV_per_atom": 89, "magnetic_order": "ferrimagnetic"}, "notes_on_the_results": {"notes": ["With 2% less and more volume (steps of 0.02 in ln V), and the shape and atoms relaxed, in the same magnetic order, the pressure changes by +4.21 and −3.85 GPa, which is a bulk modulus of 202 GPa. Each 1% of volume changes a by 0.34%, b by 0.24% and c by 0.42%, and the angles too.", "The integral of the spin density's size, which is 0.58 μB per atom, changes by −0.70% when squeezed and by +0.62% when stretched, so d ln m/d ln V is 0.33. The net moment doesn't change.", "Spin–orbit coupling may invert the bands, and these values, which leave it out, could then be far off.", "The remaining notes are on the crystal's structure and ground state.", "The crystal comes out as a metal with its U, which suits insulators: a U favours moments, and an order of charges or orbitals that would open a gap can be missed."]}, "run_times": {"this_property": ["r²SCAN+U relaxation in a fixed cell, 7 runs (20 atoms, 480 k-points, spin-polarised): from 74 s (5 steps) to 3.7 min (7 steps) on 16 vCPUs, summing to 20 min."]}}